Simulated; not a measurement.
{"formula": "La2HfN2Se2", "space_group": "I4/mmm", "property": "band gap under pressure", "method": {"name": "r²SCAN, from cells of slightly less and more volume with the shape and atoms relaxed, at 0 K", "program": "dft", "known_error": "In our tests of r²SCAN on nine mostly stiff crystals without moments, the gap's dE/d ln V was on average 1.0 eV from the measured one and its dE/dP 7 meV per GPa, though a soft crystal's error per GPa can be many times that."}, "notes": ["The slopes leave out spin–orbit coupling, which can change them.", "The remaining notes are on the crystal's structure and ground state.", "The gap in r²SCAN is typically 20 to 30% too narrow, by our tests.", "With spin–orbit coupling a gap in r²SCAN is usually too narrow, so it needn't be nearer the real one than the gap without."], "structure": {"cell": {"a": 4.275, "c": 15.422}, "sites": [["La", "4e", 0, 0, 0.3867], ["Hf", "2a", 0, 0, 0], ["N", "4c", 0, 0.5, 0], ["Se", "4e", 0, 0, 0.1772]], "relaxed_in": "r²SCAN", "starting_structure": "a calculated one from the Alexandria database"}, "values": {"gap_slope_with_pressure_meV_per_GPa": -17.8, "gap_slope_with_log_volume_eV": 1.68, "least_direct_gap_slope_with_log_volume_eV": 1.68, "hydrostatic_bulk_modulus_GPa": 94.5}, "ground_state": {"method": "r²SCAN", "program": "dft", "energy_above_hull_meV_per_atom": 29, "band_gap_eV": 1.19, "band_gap_with_spin_orbit_eV": 1.04, "magnetic_order": "none"}, "notes_on_the_results": {"notes": ["With 2% less and more volume (steps of 0.02 in ln V), and the shape and atoms relaxed, the pressure changes by +2.05 and −1.73 GPa, which is a bulk modulus of 94.5 GPa. Each 1% of volume changes a by 0.20% and c by 0.60%.", "The r²SCAN gap changes by −37 meV when squeezed and by +31 meV when stretched, so dE/d ln V is 1.68 eV and dE/dP is −17.8 meV per GPa.", "The gap stays direct, so the least direct gap has nearly the same slope."]}, "run_times": {"this_property": ["r²SCAN relaxation in a fixed cell, 7 runs (7 atoms, 288 k-points): from 14 s (2 steps) to 22 s (4 steps) on 4 vCPUs (AMD EPYC), summing to 2.2 min.", "r²SCAN single point with band energies, 3 runs (7 atoms, 64 k-points, bands at 39 k-points): 9 s each on 4 vCPUs (AMD EPYC), summing to 27 s.", "Together these used 10 vCPU-minutes."]}}